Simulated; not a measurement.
{"formula": "HfZrGe2", "space_group": "R-3m", "property": "orbital make-up of the electronic states", "method": {"name": "r²SCAN, with Löwdin's projections of the states", "program": "our DFT code", "known_error": "In our tests on 61 crystals, our DFT code and VASP agreed within 0.05 eV on a centre and 1 point on a share nine times in ten, but another choice of orbitals often changes a share by 10 to 60% of itself, and typically moves a centre by 0.1 eV, or by 0.3 for an early metal's d and 0.7 for a metal's p."}, "notes": ["Our DFT code projects the states on free atoms' orbitals, made orthogonal by Löwdin's method, and our own script averages over energy, so counts and shares are approximate.", "A shell's centre is the mean energy of the middle 80% of its filled states, over all its element's atoms, and its marks are the means around their 10% and 90% points. Its count includes its share of the bonds, so a formally empty shell has one too.", "Energies are from the Fermi level, and states are counted down to −17 eV. A shell may have gaps between its marks, so its centre is a mean and needn't be a level. Weight in a distant band can pull a mark far out, and the centre too.", "Densities of states are of both spins, and are converged to about 5%, except beside narrow peaks and in dips. Those at the Fermi level are averaged over about 0.1 eV, so beside a steep edge they take in its tail.", "The rest of the states lies in shells that aren't named, such as most elements' outer s, or in no orbital, as between the atoms. Most metals' empty p shells aren't projected on, so their neighbours' counts and shares take in part of that weight.", "These states are calculated without spin–orbit coupling, which would split Hf 5d."], "structure": {"cell": {"a": 3.851, "c": 18.838}, "sites": [["Hf", "3a", 0, 0, 0], ["Zr", "3b", 0, 0, 0.5], ["Ge", "6c", 0, 0, 0.251]], "relaxed_in": "r²SCAN", "starting_structure": "a calculated one from the Alexandria database"}, "values": {"filled_shells": {"Hf 5d": {"electrons_per_atom": 3.0, "centre_eV": -2.7, "lower_mark_eV": -7.5, "upper_mark_eV": -1.1}, "Zr 4d": {"electrons_per_atom": 3.0, "centre_eV": -2.49, "lower_mark_eV": -6.8, "upper_mark_eV": -1.0}, "Ge 4s": {"electrons_per_atom": 1.3, "centre_eV": -8.82, "lower_mark_eV": -9.9, "upper_mark_eV": -6.9}, "Ge 4p": {"electrons_per_atom": 3.0, "centre_eV": -2.66, "lower_mark_eV": -4.5, "upper_mark_eV": -1.1}}, "states_at_the_fermi_level_per_eV_per_atom": 0.21, "mean_states_per_eV_per_atom_in_ranges_from_the_fermi_level": {"−1.5 to 0 eV": 0.35, "−0.3 to 0 eV": 0.17, "0 to 0.3 eV": 0.24, "0 to 1.5 eV": 0.41}, "shares_at_the_fermi_level_percent": {"Ge 4p": 46, "Zr 4d": 27, "Hf 5d": 23, "the rest": 3}, "states_at_the_fermi_level_per_eV_per_atom_of_its_element": {"Hf 5d": 0.19, "Zr 4d": 0.23, "Ge 4s": 0.002, "Ge 4p": 0.19}}, "ground_state": {"method": "r²SCAN", "program": "our DFT code", "energy_above_hull_meV_per_atom": 27, "magnetic_order": "none"}, "notes_on_the_results": {"notes": ["Within 1.5 eV of the Fermi level the density of states, per eV and atom and averaged over about 0.1 eV, is highest (0.69) at the lower end of that range. Within 1.5 eV of the Fermi level it is lowest (0.16) at −0.15 eV.", "The remaining notes are on the crystal's structure and ground state.", "Another structure of this formula, one from Alexandria in space group Pmc2_1, lies 12 meV per atom below the crystal."]}, "run_times": {"this_property": ["Our DFT code, r²SCAN single point with density of states (4 atoms, 11×11×11 k-mesh, 20×20×20 k-mesh for the density of states): 28 s on 16 vCPUs (Intel Xeon)."]}}